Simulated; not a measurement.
{"formula": "Ba4SnP4", "space_group": "P4_2/nmc", "property": "large polarons", "method": {"name": "r²SCAN+rVV10, by Fröhlich's model and Feynman's solution of it, from the band masses, the Born charges and the vibrations at Γ, with the response to a field in r²SCAN", "program": "dft", "known_error": "In our tests on six simple semiconductors and halides, the electrons' coupling lay within 20% of the value that follows from measurements in five (listed by Devreese, arXiv:cond-mat/0004497) and was half of it in CuCl (whose measured phonon we took from memory), and holes, edges of d or f bands and compounds of Pb, Bi or Po weren't tested."}, "notes": ["Spin–orbit coupling is left out. Where an edge is made of the levels of Sn, other than s levels, it can change that carrier's mass severalfold, and the other values change with the mass.", "Masses are in electron masses, at the polar phonons' energy from each band edge, and α is the Fröhlich coupling. The model leaves out short-range forces, which can trap a carrier whatever its α.", "Here k is in the reciprocal vectors of the cell that is given."], "caution": "Some of these results are doubtful; see the notes after them.", "values": {"electron_frohlich_coupling": 1.82, "electron_polaron_binding_meV": 50, "electron_polaron_mass_m_e": 1.2, "hole_frohlich_coupling": 1.73, "hole_polaron_binding_meV": 47, "hole_polaron_mass_m_e": 1.4, "mean_longitudinal_polar_phonon_meV": 27}, "structure": {"origin_choice": 2, "cell": {"a": 9.259, "c": 6.888}, "sites": [["Ba", "8g", 0.25, 0.021, 0.5767], ["Sn", "2a", 0.75, 0.25, 0.75], ["P", "8g", 0.25, 0.5231, 0.0434]], "relaxed_in": "r²SCAN+rVV10", "starting_structure": "a calculated one from the Alexandria database"}, "ground_state": {"method": "r²SCAN+rVV10", "program": "dft", "energy_above_hull_meV_per_atom": 32, "magnetic_order": "none"}, "notes_on_the_results": {"notes": ["ε∞ is 7.83 and ε₀ is 19.5, and 1/ε∞ − 1/ε₀, as a mean over directions, is 0.0763. The longitudinal polar modes that screen most lie between 17 and 40 meV.", "Electrons, at a point near k = (0, 0, 0.07): the conductivity mass is 0.79, and α uses ⟨√m⟩² = 1.1. Summed over the polar modes, α is 1.82, and with a mean phonon of 27 meV the length √(ħ/2mω) is 11.5 Å. The polaron is bound by 50.2 meV, and its mass is 1.2. With the band's anisotropy, the coupling adds to the polaron's mass, to first order, as α = 2.22 would in a round band. By direction and band, the masses run from about 0.60 to 4.4 or more, so one mass stands for them only roughly.", "Holes, at Γ: the conductivity mass is 0.98, and α uses ⟨√m⟩² = 0.96, over 2 bands. Summed over the polar modes, α is 1.73, and with a mean phonon of 27 meV the length √(ħ/2mω) is 12.1 Å. The polaron is bound by 47.4 meV, and its mass is 1.4. With the band's anisotropy, the coupling adds to the polaron's mass, to first order, as α = 1.91 would in a round band. The bands' mixing, which is left out, would make the polaron heavier. By direction and band, the masses run from about 0.39 to 3.3 or more, so one mass stands for them only roughly. Another valley at M, 0.12 eV further from the gap, is left out.", "Each band within 0.12 eV of an edge is calculated out to 0.4 Å⁻¹ from it, and interpolated smoothly between the calculated directions. The conductivity mass is from the carriers' mean squared speed in those bands, by Boltzmann's weights. Their kT is set to two fifths of the phonons' energy, so that a parabolic band's current would be carried at that energy.", "For the coupling and the range of masses, a band is taken as a parabola in each direction, which understates α and the polaron's mass where it flattens further out. Where it doesn't reach the phonons' energy, the parabola is fitted where it comes nearest to that, and is rough. In the coupling, a split-off band counts by its Boltzmann factor at 300 K, or is left out if it's over 0.04 eV away and flat in some direction. A polaron's mass is the conductivity mass times the factor that Feynman's whole solution gives for the ellipsoid that best fits its band.", "With so narrow a calculated gap, ε∞ and a light band's mass can be far off, and the polarons' values with them.", "The remaining notes are on the crystal's structure and ground state.", "At its size, the gap in r²SCAN+rVV10 is typically 20 to 40% too narrow, by our tests, and can be under half the real one."]}, "run_times": {"this_property": ["r²SCAN+rVV10 finite-difference Γ-point phonons with their ground state (18 atoms, 72 k-points): 3.0 min on 16 vCPUs (Intel Xeon).", "r²SCAN DFPT permittivity and Born charges with their ground state (18 atoms, 72 k-points, further k-points of its own for the field's response): 67 s on 16 vCPUs (AMD EPYC).", "r²SCAN+rVV10 single point with band energies, 2 runs (18 atoms, 54 k-points): 13 s (bands at 49 k-points) and 16 s (bands at 50 k-points) on 16 vCPUs (Intel Xeon).", "r²SCAN+rVV10 single point with band energies, 4 runs (18 atoms, 54 k-points): from 21 s (bands at 1 k-point) to 24 s (bands at 3 k-points) on 4 vCPUs (Intel Xeon), summing to 92 s.", "Together these used 80 vCPU-minutes."]}}